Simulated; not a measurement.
{"formula": "CaMg(CO3)2", "space_group": "R-3", "property": "point defect", "of": {"defect": "Mg vacancy"}, "method": {"name": "r²SCAN supercell at one k-point, searched from several starting structures in PBEsol, corrected for its size, and set against HSE06's band edges", "program": "VASP 6.6.1, with our DFT code for the band edges and the permittivity, and pydefect 0.10.1 for the correction", "known_error": "This sort of defect wasn't checked systematically, but donors' levels deeper than 0.1 eV were 0.4 eV from measured ones on average, and anion vacancies' 0.6 eV, and localised holes were up to 0.8 eV too deep; formation energies were 0.5 eV off for Schottky and Frenkel pairs, nearly all in halides, and a like calculation of neutral oxygen vacancies was 0.8 eV off."}, "notes": ["Charges from +2 to −2 were calculated, in a supercell of 80 atoms whose images lie 9.6 Å apart. There, at one mean-value k-point, away from Γ, VASP relaxed 30 defect structures with PBEsol, and then, with r²SCAN, the best at each charge that the defect held. A relaxation stops, often at its first step in the second functional, once it is predicted to gain under 4 meV more in the first or 8 meV in the second, and that gain is counted. One that runs out of steps may have up to 50 meV left. The size correction (after Kumagai and Oba) uses a static permittivity of 6.4 to 8.0 by axis.", "The remaining notes are on the crystal's structure and ground state.", "The gap in r²SCAN is typically 20 to 30% too narrow, by our tests."], "caution": "Some of these results are doubtful; see the notes after them.", "structure": {"cell": {"a": 4.81, "c": 15.937}, "sites": [["Ca", "3a", 0, 0, 0], ["Mg", "3b", 0, 0, 0.5], ["C", "6c", 0, 0, 0.2427], ["O", "18f", 0.0342, 0.2826, 0.2437]], "relaxed_in": "r²SCAN", "starting_structure": "a measured one from the Crystallography Open Database"}, "values": {"host_band_gap_eV": 7.21, "stable_charges": [-1, -2], "further_charges_may_be_stable": true, "transition_levels": [{"charges": "-1/-2", "above_valence_band_eV": 2.63, "below_conduction_band_eV": 4.58, "kind": "hole localised at the defect"}], "formation_energy_with_fermi_level_at_valence_band_top_eV": {"-1": 5.01, "-2": 7.64}, "formation_energy_with_fermi_level_in_mid_gap_eV": 0.43, "growth_for_these_energies": {"favours_the_defect": "most", "chemical_potentials_from_elements_at_0_K_eV": {"Mg": -5.92}, "in_equilibrium_with": ["O₂ gas at 1000 K and 1 bar", "solid CaCO₃ from the Materials Project", "solid CO₂ from the Materials Project"]}, "opposite_growth": {"chemical_potentials_from_elements_at_0_K_eV": {"Mg": -3.36}, "in_equilibrium_with": ["elemental C", "solid CaCO₃ from the Materials Project", "solid MgO from the Materials Project"], "adds_to_formation_energy_eV": 2.56}, "unpaired_electrons": {"-1": 1, "-2": 0}, "capture_of_a_carrier": {"charge_before": -1, "captures": "electron", "zero_phonon_line_eV": 4.58, "relaxation_energy_eV": 1.38, "mean_phonon_energy_meV": 101, "huang_rhys_factor": null, "classical_barrier_to_nonradiative_capture_eV": 1.85, "emission_peak_if_radiative_eV": 3.2, "emission_width_at_300_K_eV": 0.9}}, "ground_state": {"method": "r²SCAN", "program": "our DFT code", "energy_above_hull_meV_per_atom": 0, "magnetic_order": "none"}, "notes_on_the_results": {"notes": ["Aligned by the mean electrostatic potential, HSE06's valence-band top lies 0.92 eV below r²SCAN's, and its conduction-band bottom 0.47 eV above r²SCAN's, whose gap is 5.83 eV with the supercell's settings. Unless it is said below, a deep level stays put while those edges move, so its depth changes by that edge's shift.", "At the level (−1/−2) the hole is localised on a pair of O that were 2.24 Å apart. Its energy is taken from the orbital that it empties, in the distorted cell with that orbital filled, since r²SCAN would spread it out, and moves with the valence-band top from r²SCAN to HSE06.", "At a charge of −2, its 6 nearest O (at first 2.08 Å away) move about 0.3 Å outwards. At a charge of +1, with three unpaired electrons, its 6 nearest O (at first 2.08 Å away) move about 0.2 Å outwards. At a charge of −1 the defect has the localised hole. It is shared by two O, which close from 2.24 to 2.11 Å and hold 62% and 27% of its orbital.", "At a charge of −1 the defect can capture an electron from the conduction-band bottom, which frees 4.58 eV. The atoms then move, by 4.0 amu^½ Å in mass-weighted distance, and give 1.38 eV to phonons, so the emission peaks at 3.20 eV. Of that relaxation, 0.48 eV is the correction for the cell's size, mostly for the ions' polarisation beyond it. The motion and its forces are only those within the cell. By the forces that set off that motion, the phonons' mean energy is 101 meV, and so the Huang–Rhys factor is 14. That makes the band 0.88 eV wide at half its height in the cold, and 0.90 eV at 300 K. The two states' parabolas cross 1.8 eV up, which is the classical barrier to capture without light. Any error in HSE06's gap passes into these energies. Stiff modes rule the phonons' mean energy, and far softer ones the atoms' motion, so that Huang–Rhys factor can't be trusted. The electron is taken from its band's edge, though by this method it first traps itself in this crystal, by 1.54 eV, which would lower the zero-phonon line by as much. In our tests in GaN, this method's emission peaks were 0.15 to 0.9 eV too low.", "At a charge of +2 at least one starting structure didn't settle, or rearranged the whole cell, and is left out. At a charge of 0 or above, the vacancy's holes can bond the anions around it in many ways. So further starting structures brought those anions together, or moved one towards the empty site. The most promising new structures, if any, were also relaxed in r²SCAN, and count where it finds them clearly lower. A still lower one isn't ruled out.", "These further numbers aren't settled. A state at a charge of +2 isn't counted, since this method can't put a further, loosely held hole on the same footing as the trapped first one. If it is counted, then by r²SCAN's own states, at +2, +1, 0, −1 and −2, without the trapped one, (+2/+1) lies 0.49 eV above the valence-band top.", "At a charge of +1, but for the move of the valence-band top to HSE06's, holes are bound hardly more deeply than in the perfect crystal, if at all, and may lie on the host. So that charge isn't counted. With the Fermi level at the conduction-band bottom, Ca on Mg's site and a distant vacancy of Ca together cost 1.6 eV less, so there this vacancy may turn into such a pair. By this method a hole also traps itself in the perfect crystal, by 1.05 eV, so no more than the rest of its depth binds it to the defect. Whether a charge more positive than −1 is stable isn't known, since that turns on an energy that this method can't give.", "These numbers aren't settled, and are only for information. With the Fermi level at the valence-band top, the formation energy came out at 3.33 eV at a charge of +1 and 4.29 eV at 0. Counted from the valence-band top, the runs put the level (+1/−1) at 0.84 eV.", "O₂ is taken as no richer than at 1000 K and 1 bar, and all else is at 0 K. With the Fermi level less than 3.39 eV below the conduction-band bottom its energy is below zero, so it would form until it had pushed the Fermi level back.", "Each charge's spin was chosen at a k-point that splits degenerate levels, and in PBEsol unless another came close there, so a higher one may be the true one. HSE06 often makes so wide a gap too narrow, by a few tenths of an eV or, in the widest, by over 2 eV, so levels may lie further from one edge or both than is given, and one just inside the true gap may be missed. The edges' error also passes into the formation energies of charged states, and of those with a shallow or localised carrier."]}, "run_times": {"this_property": ["Our DFT code, r²SCAN single point (10 atoms, 98 k-points): 5 s on 4 vCPUs (AMD EPYC).", "Our DFT code, HSE06 single point with band energies (10 atoms, 4×4×4 k-mesh, bands at 3 k-points): 19 s on 16 vCPUs (AMD EPYC).", "Our DFT code, r²SCAN single point with band energies (10 atoms, 196 k-points, bands at 4 k-points): 6 s on 4 vCPUs (AMD EPYC).", "Our DFT code, r²SCAN DFPT Γ-point phonons, permittivity and Born charges with their ground state (10 atoms, 98 k-points, further k-points of its own for the field's response): 12 s on 16 vCPUs (AMD EPYC).", "pydefect, finite-size charge corrections, 32 runs: 2 to 6 s each on 4 vCPUs, summing to 80 s.", "Its runs, timed or not, include those on the perfect crystal, and any on an element, but not those behind its hull of competing phases."]}}